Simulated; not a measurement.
{"formula": "La3AuSn3", "space_group": "C2/m", "property": "Mössbauer parameters", "of": {"nucleus": "197Au"}, "method": {"name": "r²SCAN", "program": "dft", "known_error": "Those of linear gold(I) were 11 to 38% too small, and those of square-planar gold(III) up to 1.9 mm/s off, most of all where the measured one is near zero."}, "notes": ["Spin–orbit coupling is left out, which can move the gradients at and beside Au and Sn. In our tests it moved some heavy elements' by next to nothing, and Bi's in Bi₂Se₃ by over half.", "The line was fitted to shifts from −1.47 to +2.45 mm/s, so one outside that range may be further off."], "values": {"sites": {"Au": {"isomer_shift_mm_per_s": null, "quadrupole_splitting_mm_per_s": 1.06, "Vzz_1e21_V_per_m2": 10.0, "asymmetry": 0.08, "Vzz_axis": "towards a neighbouring Sn"}}}, "structure": {"cell": {"a": 11.798, "b": 4.753, "c": 15.646, "beta": 110.07}, "sites": [["La", "4i", 0.0329, 0, 0.383], ["La", "4i", 0.0984, 0, 0.9228], ["La", "4i", 0.241, 0, 0.2304], ["Au", "4i", 0.2614, 0, 0.6112], ["Sn", "4i", 0.3597, 0, 0.4579], ["Sn", "4i", 0.3748, 0, 0.9237], ["Sn", "4i", 0.4733, 0, 0.7676]], "relaxed_in": "r²SCAN", "starting_structure": "a calculated one from the Alexandria database"}, "ground_state": {"method": "r²SCAN", "program": "dft", "energy_above_hull_meV_per_atom": 27, "magnetic_order": "none"}, "notes_on_the_results": {"notes": ["The parameters are for atoms at rest. Velocities are for the γ ray of 77.3 keV. The splitting has the sign of eQVzz, for the ground level's tabulated quadrupole moment Q of +547 mb (Stone, IAEA, INDC(NDS)-0833, 2021).", "At Au the isomer shift comes out as +3.11 mm/s.", "By Löwdin's projections in the DFT code, Au's d orbitals hold 9.60 electrons, and dxy + dx²−y² − (dxz + dyz)/2 − dz² is −0.03, with z along the axis of Vzz. These counts move charge from anions to cations, so they compare only between sites with like neighbours, and to about 0.03 electron. A positive imbalance makes Vzz more positive, but uneven p orbitals, which aren't counted, often outweigh it.", "The isomer shift is against a source in Pt, from the density at the nucleus by a straight line that is fitted to the measured shifts of 12 sites. It misses those by nearly a fifth of their range, so the shift isn't given as a value."]}, "run_times": {"this_property": ["r²SCAN single point with electric field gradients (14 atoms, 540 k-points): 51 s on 16 vCPUs (Intel Xeon).", "r²SCAN single point with electric field gradients on a coarser k-mesh as a check (14 atoms, 288 k-points): 2.5 min on 4 vCPUs (Intel Xeon).", "r²SCAN single point (14 atoms, 288 k-points): 36 s on 16 vCPUs (AMD EPYC).", "Together these used 33 vCPU-minutes."]}}